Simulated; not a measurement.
{"formula": "ScCo4Sn", "space_group": "F-43m", "property": "orbital make-up of the electronic states", "method": {"name": "r²SCAN, with Löwdin's projections of the states", "program": "our DFT code", "known_error": "In our tests on 61 crystals, our DFT code and VASP agreed within 0.05 eV on a centre and 1 point on a share nine times in ten, but another choice of orbitals often changes a share by 10 to 60% of itself, and typically moves a centre by 0.1 eV, or by 0.3 for an early metal's d and 0.7 for a metal's p."}, "notes": ["Our DFT code projects the states on free atoms' orbitals, made orthogonal by Löwdin's method, and our own script averages over energy, so counts and shares are approximate.", "A shell's centre is the mean energy of the middle 80% of its filled states, over all its element's atoms, and its marks are the means around their 10% and 90% points. Its count includes its share of the bonds, so a formally empty shell has one too.", "Energies are from the Fermi level, and states are counted down to −12 eV, or −17 for Sc 3d, Sn 5s and Sn 5p. A shell may have gaps between its marks, so its centre is a mean and needn't be a level. Weight in a distant band can pull a mark far out, and the centre too.", "Densities of states are of both spins, and are converged to about 5%, except beside narrow peaks and in dips. Those at the Fermi level are averaged over about 0.1 eV, so beside a steep edge they take in its tail.", "The rest of the states lies in shells that aren't named, such as most elements' outer s, or in no orbital, as between the atoms. Most metals' empty p shells aren't projected on, so their neighbours' counts and shares take in part of that weight.", "The d shell of Sc is wide enough to take in part of the neighbours' states, so its weight in the filled states and at the Fermi level can be too high.", "These states are calculated without spin–orbit coupling, which would split Sn 5p.", "The remaining notes are on the crystal's structure and ground state.", "r²SCAN puts the magnetic metals Cr, Fe and Co too low in energy beside many of their compounds, so one that has been made can seem unstable, most of all where that element is among its competing phases.", "r²SCAN can give a metal moments that are too large, or that the real one lacks, and can choose the wrong order."], "values": {"filled_shells": {"Sc 3d": {"electrons_per_atom": 2.1, "centre_eV": -2.44, "lower_mark_eV": -5.7, "upper_mark_eV": -0.5}, "Co 3d": {"electrons_per_atom": 7.7, "centre_eV": -2.82, "lower_mark_eV": -4.6, "upper_mark_eV": -1.0}, "Sn 5s": {"electrons_per_atom": 1.4, "centre_eV": -8.64, "lower_mark_eV": -9.9, "upper_mark_eV": -4.0}, "Sn 5p": {"electrons_per_atom": 3.3, "centre_eV": -3.88, "lower_mark_eV": -6.4, "upper_mark_eV": -0.7}}, "states_at_the_fermi_level_per_eV_per_atom": 0.94, "mean_states_per_eV_per_atom_in_ranges_from_the_fermi_level": {"−1.5 to 0 eV": 0.79, "−0.3 to 0 eV": 0.8, "0 to 0.3 eV": 0.94, "0 to 1.5 eV": 0.89}, "shares_at_the_fermi_level_percent": {"Co 3d": 92, "Sc 3d": 4, "Sn 5p": 1, "the rest": 3}, "states_at_the_fermi_level_per_eV_per_atom_of_its_element": {"Sc 3d": 0.22, "Co 3d": 1.3, "Sn 5s": 0.007, "Sn 5p": 0.073}}, "structure": {"cell": {"a": 6.932}, "sites": [["Sc", "4a", 0, 0, 0], ["Co", "16e", 0.6261, 0.6261, 0.6261], ["Sn", "4c", 0.25, 0.25, 0.25]], "relaxed_in": "r²SCAN", "starting_structure": "a calculated one from the Alexandria database"}, "ground_state": {"method": "r²SCAN", "program": "our DFT code", "energy_above_hull_meV_per_atom": 56, "magnetic_order": "ferromagnetic"}, "notes_on_the_results": {"notes": ["Within 1.5 eV of the Fermi level the density of states, per eV and atom and averaged over about 0.1 eV, is highest (1.36) at +0.65 eV. It stays above half of that from +0.48 to +1.08 eV. Within 1.5 eV of the Fermi level it is lowest (0.51) at +0.40 eV."]}, "run_times": {"this_property": ["Our DFT code, r²SCAN single point with density of states (6 atoms, 9×9×9 k-mesh, 16×16×16 k-mesh for the density of states, spin-polarised): 96 s on 4 vCPUs (Intel Xeon)."]}}